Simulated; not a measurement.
{"formula": "BaMg3Au", "space_group": "P2_1/m", "property": "plasma frequency and Fermi velocity", "method": {"name": "r²SCAN", "program": "The DFT code and BoltzTraP2 26.3.1", "known_error": "In our tests on 28 metals, its plasma frequencies missed the measured ones by 13% in the median and were mostly too high, most of all in the magnets Fe and FeSn, at 1.7 and 2.6 times the measured."}, "notes": ["BoltzTraP2 interpolated the bands from 1538 irreducible k-points. The sums over the Fermi surface are at 300 K, without spin–orbit coupling. The plasma frequency is Drude's, unscreened. All electrons are taken to have one mean free path λ, which isn't calculated. Correlations that make electrons heavier are left out."], "values": {"plasma_frequency_eV": 3.73, "rms_fermi_velocity_1e5_m_per_s": 5.6, "resistivity_times_mean_free_path_1e-16_ohm_m2": 21.1, "lowest_plasma_frequency_eV": 3.56, "highest_plasma_frequency_eV": 3.94, "resistivity_times_mean_free_path_along_best_axis_1e-16_ohm_m2": 19.9, "resistivity_times_mean_free_path_along_worst_axis_1e-16_ohm_m2": 22.7}, "structure": {"cell": {"a": 6.091, "b": 6.369, "c": 7.637, "beta": 113.14}, "sites": [["Ba", "2e", 0.2006, 0.25, 0.1416], ["Mg", "2e", 0.6722, 0.25, 0.6191], ["Mg", "4f", 0.2361, 0.0085, 0.697], ["Au", "2e", 0.6176, 0.25, 0.9652]], "relaxed_in": "r²SCAN", "starting_structure": "a calculated one from the Alexandria database"}, "ground_state": {"method": "r²SCAN", "program": "dft", "energy_above_hull_meV_per_atom": 77, "magnetic_order": "none"}, "notes_on_the_results": {"notes": ["The plasma frequency is 3.94 eV normal to the ab plane, 3.68 along b and 3.56 along a, with a root mean square of 3.73. On their own k-mesh, these sums have 0.46 states per eV and atom at the Fermi level.", "The resistivity times λ is 19.9 × 10⁻¹⁶ Ω m² at 4° from the normal to the ab plane, 21.0 along b and 22.7 at 4° from a, with a harmonic mean of 21.1."]}, "run_times": {"this_property": ["r²SCAN single point with band energies, 7 runs (10 atoms, 160 k-points): from 10 s (bands at 91 k-points) to 73 s (bands at 1,538 k-points) on 16 vCPUs, summing to 2.6 min.", "BoltzTraP2, band interpolation and Boltzmann transport, 4 runs (10 atoms, 6 bands): from 5 s (91 irreducible k-points) to 11 s (1,538 irreducible k-points) on 4 vCPUs (AMD EPYC), summing to 26 s.", "Together these used 44 vCPU-minutes."]}}